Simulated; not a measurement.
{"series": "dissociative adsorption, as the site's atoms change (reaction: SiH₄(g) → SiH₃* + H*; crystal: Si; face: (001)-2×1; cover of the other sites: H; site: the two atoms of one dimer)", "what_changes": "the site's atoms", "about": "These values are gathered from the members' own records, and the series may have further members that aren't given here. A pair of members is compared in the methods that have both. The methods disagree on it if two put it in opposite orders, each by more than any stated margin, and it's otherwise too close to tell if one is within that margin. Signs are counted likewise. A percentage is null where the mean size is within the margin. Agreement between methods doesn't show that they're right.", "quantities": [{"quantity": "the barrier from the lowest earlier minimum on the surface to the saddle, in eV", "methods_and_checks": ["Plane-wave PAW DFT on slabs in the DFT code, with no zero-point terms. A learned potential proposed the structures, r²SCAN+rVV10 converged them, and any other method is a single point on those. This sort of step missed our check against measurements. Against 3 measured activation energies of hydrides' and HCl's sticking on Si(001) and Ge(001), with zero-point terms added and the lowest of our mechanisms for each, r²SCAN+rVV10 was off by 0.33 eV on average (98% of their mean size), and too low in each. On the same structures the error was 0.26 eV (77%) in HSE06-D3(BJ), 0.21 eV (62%) in rev-vdW-DF2, 0.19 eV (57%) in RPBE. An apparent activation energy of sticking is only a rough measure of the saddle's energy from the gas. RPBE has no dispersion term, so can put a state that dispersion binds, as it does a large adsorbed molecule, far too high. The methods' agreement is therefore also counted without it. A value “on a cluster” is a hybrid's on the slab, corrected to the named method on a cluster that is cut from it, and so isn't independent of that hybrid's."], "members": [{"member": "at the two atoms of one dimer (bare Ge and bare Ge)", "r²SCAN+rVV10": 0.48, "CCSD(T) on a cluster": 0.63, "HSE06-D3(BJ)": 0.54, "rev-vdW-DF2": 0.61, "RPBE": 0.62, "ωB97M-V": 0.69}, {"member": "at the two atoms of one dimer (bare Si and bare Ge)", "r²SCAN+rVV10": 0.28, "CCSD(T) on a cluster": 0.4, "HSE06-D3(BJ)": 0.32, "rev-vdW-DF2": 0.38, "RPBE": 0.37, "ωB97M-V": 0.44}, {"member": "at the two atoms of one dimer (bare Si and bare Si)", "r²SCAN+rVV10": 0.2, "CCSD(T) on a cluster": 0.32, "HSE06-D3(BJ)": 0.21, "rev-vdW-DF2": 0.28, "RPBE": 0.27, "ωB97M-V on a cluster": 0.33}], "agreement": {"margin": 0.03, "all methods but CCSD(T) on a cluster and RPBE and ωB97M-V on a cluster": {"on_each_member's_sign": {"agree": 3, "disagree": 0}, "on_each_pair's_order": {"agree": 3, "disagree": 0}}, "all methods": {"on_each_member's_sign": {"agree": 3, "disagree": 0}, "on_each_pair's_order": {"agree": 3, "disagree": 0}}, "HSE06-D3(BJ) against r²SCAN+rVV10": {"on_each_member's_sign": {"agree": 3, "disagree": 0}, "on_each_pair's_order": {"agree": 3, "disagree": 0}, "mean_difference": 0.0367, "mean_absolute_difference_as_percent_of_the_mean_size": 11.5, "mean_absolute_difference_in_changes_between_members_as_percent_of_their_mean_size": 17.9}, "rev-vdW-DF2 against r²SCAN+rVV10": {"on_each_member's_sign": {"agree": 3, "disagree": 0}, "on_each_pair's_order": {"agree": 3, "disagree": 0}, "mean_difference": 0.103, "mean_absolute_difference_as_percent_of_the_mean_size": 32.3, "mean_absolute_difference_in_changes_between_members_as_percent_of_their_mean_size": 17.9}, "ωB97M-V against r²SCAN+rVV10": {"on_each_member's_sign": {"agree": 2, "disagree": 0}, "on_each_pair's_order": {"agree": 1, "disagree": 0}, "mean_difference": 0.185, "mean_absolute_difference_as_percent_of_the_mean_size": 48.7, "mean_absolute_difference_in_changes_between_members_as_percent_of_their_mean_size": 25.0}, "CCSD(T) on a cluster against r²SCAN+rVV10": {"on_each_member's_sign": {"agree": 3, "disagree": 0}, "on_each_pair's_order": {"agree": 3, "disagree": 0}, "mean_difference": 0.13, "mean_absolute_difference_as_percent_of_the_mean_size": 40.6, "mean_absolute_difference_in_changes_between_members_as_percent_of_their_mean_size": 10.7}, "RPBE against r²SCAN+rVV10": {"on_each_member's_sign": {"agree": 3, "disagree": 0}, "on_each_pair's_order": {"agree": 3, "disagree": 0}, "mean_difference": 0.1, "mean_absolute_difference_as_percent_of_the_mean_size": 31.2, "mean_absolute_difference_in_changes_between_members_as_percent_of_their_mean_size": 25.0}}}, {"quantity": "the largest rise on the whole way from the reactants to the products, any desorption included, in eV", "methods_and_checks": ["Plane-wave PAW DFT on slabs in the DFT code, with no zero-point terms. A learned potential proposed the structures, r²SCAN+rVV10 converged them, and any other method is a single point on those. This sort of step missed our check against measurements. Against 3 measured activation energies of hydrides' and HCl's sticking on Si(001) and Ge(001), with zero-point terms added and the lowest of our mechanisms for each, r²SCAN+rVV10 was off by 0.33 eV on average (98% of their mean size), and too low in each. On the same structures the error was 0.26 eV (77%) in HSE06-D3(BJ), 0.21 eV (62%) in rev-vdW-DF2, 0.19 eV (57%) in RPBE. An apparent activation energy of sticking is only a rough measure of the saddle's energy from the gas. RPBE has no dispersion term, so can put a state that dispersion binds, as it does a large adsorbed molecule, far too high. The methods' agreement is therefore also counted without it. A value “on a cluster” is a hybrid's on the slab, corrected to the named method on a cluster that is cut from it, and so isn't independent of that hybrid's."], "members": [{"member": "at the two atoms of one dimer (bare Ge and bare Ge)", "r²SCAN+rVV10": 0.48, "CCSD(T) on a cluster": 0.63, "HSE06-D3(BJ)": 0.54, "rev-vdW-DF2": 0.61, "RPBE": 0.69, "ωB97M-V": 0.69}, {"member": "at the two atoms of one dimer (bare Si and bare Ge)", "r²SCAN+rVV10": 0.28, "CCSD(T) on a cluster": 0.4, "HSE06-D3(BJ)": 0.32, "rev-vdW-DF2": 0.38, "RPBE": 0.42, "ωB97M-V": 0.44}, {"member": "at the two atoms of one dimer (bare Si and bare Si)", "r²SCAN+rVV10": 0.2, "CCSD(T) on a cluster": 0.32, "HSE06-D3(BJ)": 0.21, "rev-vdW-DF2": 0.28, "RPBE": 0.34, "ωB97M-V on a cluster": 0.33}], "agreement": {"margin": 0.03, "all methods but CCSD(T) on a cluster and RPBE and ωB97M-V on a cluster": {"on_each_member's_sign": {"agree": 3, "disagree": 0}, "on_each_pair's_order": {"agree": 3, "disagree": 0}}, "all methods": {"on_each_member's_sign": {"agree": 3, "disagree": 0}, "on_each_pair's_order": {"agree": 3, "disagree": 0}}, "HSE06-D3(BJ) against r²SCAN+rVV10": {"on_each_member's_sign": {"agree": 3, "disagree": 0}, "on_each_pair's_order": {"agree": 3, "disagree": 0}, "mean_difference": 0.0367, "mean_absolute_difference_as_percent_of_the_mean_size": 11.5, "mean_absolute_difference_in_changes_between_members_as_percent_of_their_mean_size": 17.9}, "rev-vdW-DF2 against r²SCAN+rVV10": {"on_each_member's_sign": {"agree": 3, "disagree": 0}, "on_each_pair's_order": {"agree": 3, "disagree": 0}, "mean_difference": 0.103, "mean_absolute_difference_as_percent_of_the_mean_size": 32.3, "mean_absolute_difference_in_changes_between_members_as_percent_of_their_mean_size": 17.9}, "ωB97M-V against r²SCAN+rVV10": {"on_each_member's_sign": {"agree": 2, "disagree": 0}, "on_each_pair's_order": {"agree": 1, "disagree": 0}, "mean_difference": 0.185, "mean_absolute_difference_as_percent_of_the_mean_size": 48.7, "mean_absolute_difference_in_changes_between_members_as_percent_of_their_mean_size": 25.0}, "CCSD(T) on a cluster against r²SCAN+rVV10": {"on_each_member's_sign": {"agree": 3, "disagree": 0}, "on_each_pair's_order": {"agree": 3, "disagree": 0}, "mean_difference": 0.13, "mean_absolute_difference_as_percent_of_the_mean_size": 40.6, "mean_absolute_difference_in_changes_between_members_as_percent_of_their_mean_size": 10.7}, "RPBE against r²SCAN+rVV10": {"on_each_member's_sign": {"agree": 3, "disagree": 0}, "on_each_pair's_order": {"agree": 3, "disagree": 0}, "mean_difference": 0.163, "mean_absolute_difference_as_percent_of_the_mean_size": 51.0, "mean_absolute_difference_in_changes_between_members_as_percent_of_their_mean_size": 25.0}}}, {"quantity": "the saddle's energy from the gas, in eV", "methods_and_checks": ["Plane-wave PAW DFT on slabs in the DFT code, with no zero-point terms. A learned potential proposed the structures, r²SCAN+rVV10 converged them, and any other method is a single point on those. This sort of step missed our check against measurements. Against 3 measured activation energies of hydrides' and HCl's sticking on Si(001) and Ge(001), with zero-point terms added and the lowest of our mechanisms for each, r²SCAN+rVV10 was off by 0.33 eV on average (98% of their mean size), and too low in each. On the same structures the error was 0.26 eV (77%) in HSE06-D3(BJ), 0.21 eV (62%) in rev-vdW-DF2, 0.19 eV (57%) in RPBE. An apparent activation energy of sticking is only a rough measure of the saddle's energy from the gas. RPBE has no dispersion term, so can put a state that dispersion binds, as it does a large adsorbed molecule, far too high. The methods' agreement is therefore also counted without it. A value “on a cluster” is a hybrid's on the slab, corrected to the named method on a cluster that is cut from it, and so isn't independent of that hybrid's."], "members": [{"member": "at the two atoms of one dimer (bare Ge and bare Ge)", "r²SCAN+rVV10": 0.18, "CCSD(T) on a cluster": 0.33, "HSE06-D3(BJ)": 0.14, "rev-vdW-DF2": 0.33, "RPBE": 0.69, "ωB97M-V": 0.31}, {"member": "at the two atoms of one dimer (bare Si and bare Ge)", "r²SCAN+rVV10": -0.08, "CCSD(T) on a cluster": 0.07, "HSE06-D3(BJ)": -0.13, "rev-vdW-DF2": 0.06, "RPBE": 0.42, "ωB97M-V": 0.02}, {"member": "at the two atoms of one dimer (bare Si and bare Si)", "r²SCAN+rVV10": -0.1, "CCSD(T) on a cluster": 0.08, "HSE06-D3(BJ)": -0.2, "rev-vdW-DF2": 0.0, "RPBE": 0.34, "ωB97M-V on a cluster": -0.03}], "agreement": {"margin": 0.03, "all methods but CCSD(T) on a cluster and RPBE and ωB97M-V on a cluster": {"on_each_member's_sign": {"agree": 1, "disagree": 1, "too_close_to_tell": 1}, "on_each_pair's_order": {"agree": 2, "disagree": 0, "too_close_to_tell": 1}}, "all methods": {"on_each_member's_sign": {"agree": 1, "disagree": 2}, "on_each_pair's_order": {"agree": 2, "disagree": 0, "too_close_to_tell": 1}}, "HSE06-D3(BJ) against r²SCAN+rVV10": {"on_each_member's_sign": {"agree": 3, "disagree": 0}, "on_each_pair's_order": {"agree": 2, "disagree": 0, "too_close_to_tell": 1}, "mean_difference": -0.0633, "mean_absolute_difference_as_percent_of_the_mean_size": 52.8, "mean_absolute_difference_in_changes_between_members_as_percent_of_their_mean_size": 21.4}, "rev-vdW-DF2 against r²SCAN+rVV10": {"on_each_member's_sign": {"agree": 1, "disagree": 1, "too_close_to_tell": 1}, "on_each_pair's_order": {"agree": 2, "disagree": 0, "too_close_to_tell": 1}, "mean_difference": 0.13, "mean_absolute_difference_as_percent_of_the_mean_size": 108.3, "mean_absolute_difference_in_changes_between_members_as_percent_of_their_mean_size": 17.9}, "ωB97M-V against r²SCAN+rVV10": {"on_each_member's_sign": {"agree": 1, "disagree": 0, "too_close_to_tell": 1}, "on_each_pair's_order": {"agree": 1, "disagree": 0}, "mean_difference": 0.115, "mean_absolute_difference_as_percent_of_the_mean_size": 88.5, "mean_absolute_difference_in_changes_between_members_as_percent_of_their_mean_size": 11.5}, "CCSD(T) on a cluster against r²SCAN+rVV10": {"on_each_member's_sign": {"agree": 1, "disagree": 2}, "on_each_pair's_order": {"agree": 2, "disagree": 0, "too_close_to_tell": 1}, "mean_difference": 0.16, "mean_absolute_difference_as_percent_of_the_mean_size": 133.3, "mean_absolute_difference_in_changes_between_members_as_percent_of_their_mean_size": 10.7}, "RPBE against r²SCAN+rVV10": {"on_each_member's_sign": {"agree": 1, "disagree": 2}, "on_each_pair's_order": {"agree": 2, "disagree": 0, "too_close_to_tell": 1}, "mean_difference": 0.483, "mean_absolute_difference_as_percent_of_the_mean_size": 402.8, "mean_absolute_difference_in_changes_between_members_as_percent_of_their_mean_size": 25.0}}}, {"quantity": "the adsorption energy, in eV", "methods_and_checks": ["Plane-wave PAW DFT on slabs in the DFT code, with no zero-point terms. A learned potential proposed the structures, r²SCAN+rVV10 converged them, and any other method is a single point on those. This sort of step missed our check against measurements. Against 3 measured activation energies of hydrides' and HCl's sticking on Si(001) and Ge(001), with zero-point terms added and the lowest of our mechanisms for each, r²SCAN+rVV10 was off by 0.33 eV on average (98% of their mean size), and too low in each. On the same structures the error was 0.26 eV (77%) in HSE06-D3(BJ), 0.21 eV (62%) in rev-vdW-DF2, 0.19 eV (57%) in RPBE. An apparent activation energy of sticking is only a rough measure of the saddle's energy from the gas. RPBE has no dispersion term, so can put a state that dispersion binds, as it does a large adsorbed molecule, far too high. The methods' agreement is therefore also counted without it. A value “on a cluster” is a hybrid's on the slab, corrected to the named method on a cluster that is cut from it, and so isn't independent of that hybrid's."], "members": [{"member": "at the two atoms of one dimer (bare Ge and bare Ge)", "r²SCAN+rVV10": -0.31, "CCSD(T) on a cluster": -0.3, "HSE06-D3(BJ)": -0.4, "rev-vdW-DF2": -0.28, "RPBE": 0.07, "ωB97M-V": -0.37}, {"member": "at the two atoms of one dimer (bare Si and bare Ge)", "r²SCAN+rVV10": -0.36, "CCSD(T) on a cluster": -0.34, "HSE06-D3(BJ)": -0.45, "rev-vdW-DF2": -0.32, "RPBE": 0.05, "ωB97M-V": -0.43}, {"member": "at the two atoms of one dimer (bare Si and bare Si)", "r²SCAN+rVV10": -0.3, "CCSD(T) on a cluster": -0.24, "HSE06-D3(BJ)": -0.41, "rev-vdW-DF2": -0.29, "RPBE": 0.07, "ωB97M-V on a cluster": -0.36}], "agreement": {"margin": 0.03, "all methods but CCSD(T) on a cluster and RPBE and ωB97M-V on a cluster": {"on_each_member's_sign": {"agree": 3, "disagree": 0}, "on_each_pair's_order": {"agree": 1, "disagree": 0, "too_close_to_tell": 2}}, "all methods": {"on_each_member's_sign": {"agree": 0, "disagree": 3}, "on_each_pair's_order": {"agree": 0, "disagree": 0, "too_close_to_tell": 3}}, "HSE06-D3(BJ) against r²SCAN+rVV10": {"on_each_member's_sign": {"agree": 3, "disagree": 0}, "on_each_pair's_order": {"agree": 2, "disagree": 0, "too_close_to_tell": 1}, "mean_difference": -0.0967, "mean_absolute_difference_as_percent_of_the_mean_size": 29.9, "mean_absolute_difference_in_changes_between_members_as_percent_of_their_mean_size": 33.3}, "rev-vdW-DF2 against r²SCAN+rVV10": {"on_each_member's_sign": {"agree": 3, "disagree": 0}, "on_each_pair's_order": {"agree": 1, "disagree": 0, "too_close_to_tell": 2}, "mean_difference": 0.0267, "mean_absolute_difference_as_percent_of_the_mean_size": 8.2, "mean_absolute_difference_in_changes_between_members_as_percent_of_their_mean_size": 50.0}, "ωB97M-V against r²SCAN+rVV10": {"on_each_member's_sign": {"agree": 2, "disagree": 0}, "on_each_pair's_order": {"agree": 1, "disagree": 0}, "mean_difference": -0.065, "mean_absolute_difference_as_percent_of_the_mean_size": 19.4, "mean_absolute_difference_in_changes_between_members_as_percent_of_their_mean_size": 20.0}, "CCSD(T) on a cluster against r²SCAN+rVV10": {"on_each_member's_sign": {"agree": 3, "disagree": 0}, "on_each_pair's_order": {"agree": 2, "disagree": 0, "too_close_to_tell": 1}, "mean_difference": 0.03, "mean_absolute_difference_as_percent_of_the_mean_size": 9.3, "mean_absolute_difference_in_changes_between_members_as_percent_of_their_mean_size": 83.3}, "RPBE against r²SCAN+rVV10": {"on_each_member's_sign": {"agree": 0, "disagree": 3}, "on_each_pair's_order": {"agree": 0, "disagree": 0, "too_close_to_tell": 3}, "mean_difference": 0.387, "mean_absolute_difference_as_percent_of_the_mean_size": 119.6, "mean_absolute_difference_in_changes_between_members_as_percent_of_their_mean_size": 66.7}}}, {"quantity": "the reaction energy, in eV", "methods_and_checks": ["Plane-wave PAW DFT on slabs in the DFT code, with no zero-point terms. A learned potential proposed the structures, r²SCAN+rVV10 converged them, and any other method is a single point on those. This sort of step missed our check against measurements. Against 3 measured activation energies of hydrides' and HCl's sticking on Si(001) and Ge(001), with zero-point terms added and the lowest of our mechanisms for each, r²SCAN+rVV10 was off by 0.33 eV on average (98% of their mean size), and too low in each. On the same structures the error was 0.26 eV (77%) in HSE06-D3(BJ), 0.21 eV (62%) in rev-vdW-DF2, 0.19 eV (57%) in RPBE. An apparent activation energy of sticking is only a rough measure of the saddle's energy from the gas. RPBE has no dispersion term, so can put a state that dispersion binds, as it does a large adsorbed molecule, far too high. The methods' agreement is therefore also counted without it. A value “on a cluster” is a hybrid's on the slab, corrected to the named method on a cluster that is cut from it, and so isn't independent of that hybrid's."], "members": [{"member": "at the two atoms of one dimer (bare Ge and bare Ge)", "r²SCAN+rVV10": -1.83, "CCSD(T) on a cluster": -1.9, "HSE06-D3(BJ)": -1.92, "rev-vdW-DF2": -1.51, "RPBE": -1.14, "ωB97M-V": -1.92}, {"member": "at the two atoms of one dimer (bare Si and bare Ge)", "r²SCAN+rVV10": -2.13, "CCSD(T) on a cluster": -2.2, "HSE06-D3(BJ)": -2.22, "rev-vdW-DF2": -1.85, "RPBE": -1.48, "ωB97M-V": -2.23}, {"member": "at the two atoms of one dimer (bare Si and bare Si)", "r²SCAN+rVV10": -2.36, "CCSD(T) on a cluster": -2.33, "HSE06-D3(BJ)": -2.45, "rev-vdW-DF2": -2.15, "RPBE": -1.8, "ωB97M-V on a cluster": -2.38}], "agreement": {"margin": 0.03, "all methods but CCSD(T) on a cluster and RPBE and ωB97M-V on a cluster": {"on_each_member's_sign": {"agree": 3, "disagree": 0}, "on_each_pair's_order": {"agree": 3, "disagree": 0}}, "all methods": {"on_each_member's_sign": {"agree": 3, "disagree": 0}, "on_each_pair's_order": {"agree": 3, "disagree": 0}}, "HSE06-D3(BJ) against r²SCAN+rVV10": {"on_each_member's_sign": {"agree": 3, "disagree": 0}, "on_each_pair's_order": {"agree": 3, "disagree": 0}, "mean_difference": -0.09, "mean_absolute_difference_as_percent_of_the_mean_size": 4.3, "mean_absolute_difference_in_changes_between_members_as_percent_of_their_mean_size": 0.0}, "rev-vdW-DF2 against r²SCAN+rVV10": {"on_each_member's_sign": {"agree": 3, "disagree": 0}, "on_each_pair's_order": {"agree": 3, "disagree": 0}, "mean_difference": 0.27, "mean_absolute_difference_as_percent_of_the_mean_size": 12.8, "mean_absolute_difference_in_changes_between_members_as_percent_of_their_mean_size": 20.8}, "ωB97M-V against r²SCAN+rVV10": {"on_each_member's_sign": {"agree": 2, "disagree": 0}, "on_each_pair's_order": {"agree": 1, "disagree": 0}, "mean_difference": -0.095, "mean_absolute_difference_as_percent_of_the_mean_size": 4.8, "mean_absolute_difference_in_changes_between_members_as_percent_of_their_mean_size": 3.3}, "CCSD(T) on a cluster against r²SCAN+rVV10": {"on_each_member's_sign": {"agree": 3, "disagree": 0}, "on_each_pair's_order": {"agree": 3, "disagree": 0}, "mean_difference": -0.0367, "mean_absolute_difference_as_percent_of_the_mean_size": 2.7, "mean_absolute_difference_in_changes_between_members_as_percent_of_their_mean_size": 18.9}, "RPBE against r²SCAN+rVV10": {"on_each_member's_sign": {"agree": 3, "disagree": 0}, "on_each_pair's_order": {"agree": 3, "disagree": 0}, "mean_difference": 0.633, "mean_absolute_difference_as_percent_of_the_mean_size": 30.1, "mean_absolute_difference_in_changes_between_members_as_percent_of_their_mean_size": 24.5}}}]}